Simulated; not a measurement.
{"formula": "RbBe2F5", "space_group": "C2", "property": "dielectric response", "method": {"name": "r²SCAN perturbation theory, at 0 K", "program": "dft", "known_error": "In our tests against measurements, in r²SCAN, electronic permittivities of main-group and closed-shell compounds were typically 4% too high (65 crystals), and static ones under 20 were 4% off (85, mostly measured at room temperature)."}, "notes": ["The indices and the reflectance, at normal incidence, hold well below the gap and above the vibrations, and the polarisability is by Clausius and Mossotti's relation. A single permittivity is a mean over directions, and the single index and the reflectance follow from the mean electronic permittivity. The principal indices are listed lowest first, and the birefringence is their spread.", "Tensors have x along a and y in the plane of a and b, and a Born tensor is that of the atom at its site's listed position, with a row for each direction of the field. An element's sites are numbered in the structure's order.", "The listed frequencies are harmonic, at Γ and transverse, with each degenerate set given once. Stability away from Γ wasn't calculated.", "The static permittivity is for a cell that keeps its shape, so it leaves out any part from a piezoelectric strain.", "The remaining notes are on the crystal's structure and ground state.", "The gap of a halide in r²SCAN is typically 25 to 35% too narrow, by our tests."], "structure": {"cell": {"a": 8.184, "b": 4.474, "c": 6.157, "beta": 94.76}, "sites": [["Rb", "2a", 0, 0, 0], ["Be", "4c", 0.1657, 0.5839, 0.5885], ["F", "2b", 0, 0.7378, 0.5], ["F", "4c", 0.1622, 0.4804, 0.8179], ["F", "4c", 0.1967, 0.3265, 0.4248]], "relaxed_in": "r²SCAN", "starting_structure": "a calculated one from the Materials Project"}, "values": {"static_permittivity": 4.51, "electronic_permittivity": 1.84, "ionic_permittivity": 2.67, "refractive_index": 1.36, "principal_refractive_indices": [1.354, 1.356, 1.36], "birefringence": 0.007, "reflectance_below_the_gap": 0.023, "electronic_polarisability_Å3_per_formula_unit": 5.87, "static_permittivity_tensor": [[4.53, 0, 0.03], [0, 4.42, 0], [0.03, 0, 4.58]], "electronic_permittivity_tensor": [[1.85, 0, 0], [0, 1.84, 0], [0, 0, 1.83]], "born_charges_e": [{"site": "Rb", "mean": 1.21, "tensor": [[1.24, 0, 0], [0, 1.23, 0], [0, 0, 1.14]]}, {"site": "Be", "mean": 1.8, "tensor": [[1.81, -0.05, -0.02], [0.05, 1.79, 0.04], [-0.01, -0.04, 1.79]]}, {"site": "F1", "mean": -0.95, "tensor": [[-1.3, 0, -0.27], [0, -0.77, 0], [-0.24, 0, -0.8]]}, {"site": "F2", "mean": -0.97, "tensor": [[-0.88, -0.01, 0.05], [-0.03, -0.89, 0.12], [0.05, 0.14, -1.15]]}, {"site": "F3", "mean": -0.95, "tensor": [[-0.91, 0.31, 0.1], [0.32, -1.14, -0.27], [0.09, -0.24, -0.81]]}], "infrared_active_frequencies_cm-1": [58, 77, 87, 109, 111, 185, 220, 225, 274, 337, 389, 389, 424, 441, 643, 691, 713, 774, 784, 938, 969], "permittivity_that_each_adds": [0.11, 0.11, 0.75, 0.41, 0.4, 0.0, 0.03, 0.02, 0.01, 0.02, 0.04, 0.0, 0.05, 0.06, 0.01, 0.25, 0.19, 0.03, 0.02, 0.15, 0.01], "other_optical_frequencies_cm-1": [], "highest_polar_longitudinal_frequency_cm-1": 1050}, "measured": ["Measured on RbBe2F5 (phase not stated): refractive index 1.332 (mean index)."], "ground_state": {"method": "r²SCAN", "program": "dft", "energy_above_hull_meV_per_atom": 0, "magnetic_order": "none"}, "notes_on_the_results": {"notes": ["Of the 2.67 that the ions add to the mean permittivity, 0.75 comes from the vibration at 87 cm⁻¹ (kinetic energy 57% Rb and 38% F), 0.41 from that at 109 cm⁻¹ (60% F and 36% Rb) and 0.40 from that at 111 cm⁻¹ (70% F and 27% Rb). The lowest vibration that adds 0.1 or more is at 58 cm⁻¹ (76% F and 20% Rb), and adds 0.11. The polar vibrations' mean frequency, weighted by what each adds and taken over inverse squares, is 110 cm⁻¹.", "The lowest optical vibration's kinetic energy is 76% F and 20% Rb, and the highest one's 78% Be and 22% F.", "The remaining notes are on the crystal's structure and ground state.", "The crystal's relaxation began in space group P1 with 8 atoms in the primitive cell, and ended within 0.03 Å of the higher symmetry of space group C2."]}, "run_times": {"this_property": ["r²SCAN DFPT Γ-point phonons, permittivity and Born charges with their ground state (8 atoms, 90 k-points, further k-points of its own for the field's response): 18 s on 16 vCPUs (AMD EPYC)."]}}